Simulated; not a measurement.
{"formula": "Ti2MnIr", "space_group": "Fm-3m", "property": "Bader charges", "method": {"name": "r²SCAN, with Bader's analysis of the density", "program": "our DFT code", "known_error": "In our tests on over 100 crystals, our DFT code's and VASP's mean charges of an element differed by 0.01 e in the median, and by about 0.3 e at most, in perchlorates, where our DFT code's match a calculation with all the electrons."}, "notes": ["A Bader charge is not an oxidation state: in a salt it's usually smaller, and in an alloy it also counts how the atoms share the space.", "Our own script averages the atoms' charges, and gives any maximum of the density on a bond between two like atoms of a non-metal or metalloid to those atoms.", "Electrons between the atoms, as in an electride, count as an atom's unless the density has a maximum there.", "The values leave out spin–orbit coupling."], "structure": {"cell": {"a": 6.063}, "sites": [["Ti", "8c", 0.25, 0.25, 0.25], ["Mn", "4a", 0, 0, 0], ["Ir", "4b", 0.5, 0.5, 0.5]], "relaxed_in": "r²SCAN", "starting_structure": "a calculated one from the Open Quantum Materials Database"}, "values": {"mean_charges_e": {"Ti": 1.44, "Mn": -0.45, "Ir": -2.42}, "mean_basin_volumes_Å3": {"Ti": 9.1, "Mn": 14.1, "Ir": 23.5}}, "ground_state": {"method": "r²SCAN", "program": "our DFT code", "energy_above_hull_meV_per_atom": 0, "magnetic_order": "none"}, "notes_on_the_results": {"notes": ["The remaining notes are on the crystal's structure and ground state.", "Spin–orbit coupling takes the ground state's density of states at the Fermi level from 0.20 to 0.15 per eV per atom."]}, "run_times": {"this_property": ["Our DFT code, r²SCAN single point with Bader charges (4 atoms, 16×16×16 k-mesh): 12 s on 4 vCPUs (AMD EPYC)."]}}